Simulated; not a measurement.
{"series": "Loss of CO from MCl5(CO) as a neutral molecule, in the gas", "what_changes": "the central atom, M", "about": "These values are gathered from the members' own records, and the series may have further members that aren't given here. A pair of members is compared in the methods that have both. The methods disagree on it if two put it in opposite orders, each by more than any stated margin, and it's otherwise too close to tell if one is within that margin. Signs are counted likewise. A percentage is null where the mean size is within the margin. Agreement between methods doesn't show that they're right.", "quantities": [{"quantity": "the reaction's enthalpy at 298 K, in kJ/mol", "methods_and_checks": ["Single points, in Gaussian bases, on PBE0-D3(BJ) structures, with shared vibrational and spin–orbit terms. CCSD(T) is in a triple-zeta basis, with MP2's correction to quadruple zeta. A member may never have been made. The check that follows covers only the members that are marked as within it. On 25 measured binding enthalpies of neutral ligands (mostly CO on transition metals, and amines and ethers on group 13), ωB97M-V is off by a mean of 13 kJ/mol (12%), and misses the marks that were set beforehand."], "members": [{"member": "NbCl5(CO)", "ωB97M-V": 28.3, "PBE0-D3(BJ)": 36.6, "r²SCAN-D4": 36.7, "ωB97M(2)": 33.6, "CCSD(T)": 29.6}, {"member": "TaCl5(CO)", "ωB97M-V": 32.6, "PBE0-D3(BJ)": 41.6, "r²SCAN-D4": 42.2, "ωB97M(2)": 38.6, "CCSD(T)": 33.6}, {"member": "MoCl5(CO)", "note": "It's within the check.", "ωB97M-V": 24.0, "PBE0-D3(BJ)": 36.0, "r²SCAN-D4": 35.0, "ωB97M(2)": 30.9, "CCSD(T)": 28.0}, {"member": "WCl5(CO)", "note": "It's within the check. WCl5 has a degenerate ground state, whose spin–orbit lowering (about 13 kJ/mol to first order) is treated only roughly, and may be missed in part or wholly. Every method shares that error.", "ωB97M-V": 30.1, "PBE0-D3(BJ)": 50.5, "r²SCAN-D4": 56.3, "ωB97M(2)": 40.9, "CCSD(T)": 33.6}], "agreement": {"margin": 4.0, "all methods": {"on_each_member's_sign": {"agree": 4, "disagree": 0}, "on_each_pair's_order": {"agree": 2, "disagree": 0, "too_close_to_tell": 4}}, "PBE0-D3(BJ) against ωB97M-V": {"on_each_member's_sign": {"agree": 4, "disagree": 0}, "on_each_pair's_order": {"agree": 3, "disagree": 0, "too_close_to_tell": 3}, "mean_difference": 12.4, "mean_absolute_difference_as_percent_of_the_mean_size": 43.2, "mean_absolute_difference_in_changes_between_members_as_percent_of_their_mean_size": 142.4}, "r²SCAN-D4 against ωB97M-V": {"on_each_member's_sign": {"agree": 4, "disagree": 0}, "on_each_pair's_order": {"agree": 3, "disagree": 0, "too_close_to_tell": 3}, "mean_difference": 13.8, "mean_absolute_difference_as_percent_of_the_mean_size": 48.0, "mean_absolute_difference_in_changes_between_members_as_percent_of_their_mean_size": 198.6}, "ωB97M(2) against ωB97M-V": {"on_each_member's_sign": {"agree": 4, "disagree": 0}, "on_each_pair's_order": {"agree": 3, "disagree": 0, "too_close_to_tell": 3}, "mean_difference": 7.25, "mean_absolute_difference_as_percent_of_the_mean_size": 25.2, "mean_absolute_difference_in_changes_between_members_as_percent_of_their_mean_size": 63.0}, "CCSD(T) against ωB97M-V": {"on_each_member's_sign": {"agree": 4, "disagree": 0}, "on_each_pair's_order": {"agree": 2, "disagree": 0, "too_close_to_tell": 4}, "mean_difference": 2.45, "mean_absolute_difference_as_percent_of_the_mean_size": 8.5, "mean_absolute_difference_in_changes_between_members_as_percent_of_their_mean_size": 40.6}}}, {"quantity": "the length of the bond that breaks, in Å", "methods_and_checks": ["Relaxed in PBE0-D3(BJ), in the DFT code. On 33 measured gas-phase bond lengths, PBE0-D3(BJ) is off by a mean of 0.009 Å (0.5%), and passes the marks that were set beforehand."], "members": [{"member": "NbCl5(CO)", "PBE0-D3(BJ)": 2.376}, {"member": "TaCl5(CO)", "PBE0-D3(BJ)": 2.359}, {"member": "MoCl5(CO)", "PBE0-D3(BJ)": 2.254}, {"member": "WCl5(CO)", "PBE0-D3(BJ)": 2.174}]}]}